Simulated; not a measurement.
{"formula": "LiZrPtAl", "space_group": "F-43m", "property": "relaxed structure and formation energy", "method": {"name": "r²SCAN", "program": "dft", "known_error": "On alloys and other crystals with few anions or none in our tests, it missed measured formation enthalpies by 0.05 eV per atom and volumes by 1.5% on average. Its competing phases and elements may have used any of our builds. Put on one zero, their energies agreed within 0.13 meV per atom in nine of ten, but about one magnetic run in fifty ended in another state."}, "notes": ["A learned potential took the relaxation's first steps, and DFT finished it. No distortion of lower symmetry was looked for, except any that an order of spins or orbitals brings, so the crystal may be unstable against one.", "The values with spin–orbit coupling rest on a further run, with no atom moved. All the others leave it out.", "The hull is built from a list of measured and predicted phases of these elements, in the same method. Most of those were relaxed by a learned potential and then loosely by DFT, which in a few left the potential's cell as it was.", "In our tests the cohesive energies of 22 transition metals missed by 0.4 eV per atom on average, and a compound carries its elements' errors in proportion.", "Our list of phases has no other structure of this formula, so none was compared.", "In an intermetallic compound, boride, carbide or silicide of a transition metal, the gap in r²SCAN can be too wide as well as too narrow."], "values": {"formation_energy_eV_per_atom": -0.965, "energy_above_hull_meV_per_atom": 0, "cohesive_energy_eV_per_atom": 5.1, "band_gap_eV": 1.5, "gap_is_direct": false, "least_direct_gap_eV": 1.87, "density_g_per_cm3": 8.38, "volume_Å3_per_atom": 15.86, "magnetic_order": "none", "formation_energy_with_spin_orbit_eV_per_atom": -0.965, "band_gap_with_spin_orbit_eV": 1.41, "least_direct_gap_with_spin_orbit_eV": 1.78, "dimensions_of_bonding": 3, "is_polar": false, "nearest_neighbours_Å": {"Li–Al": 2.74, "Li–Zr": 2.74, "Zr–Pt": 2.74}, "neighbours": {"Li": "4 Al at 2.74 Å, 4 Zr at 2.74 Å and 6 Pt at 3.17 Å", "Zr": "4 Li at 2.74 Å, 4 Pt at 2.74 Å and 6 Al at 3.17 Å", "Pt": "4 Zr at 2.74 Å, 4 Al at 2.74 Å and 6 Li at 3.17 Å", "Al": "4 Li at 2.74 Å, 4 Pt at 2.74 Å and 6 Zr at 3.17 Å"}, "lowest_mixture_of_other_formulas": [{"formula": "ZrPtAl", "space_group": "P-62c", "share_of_atoms": 0.75, "formation_energy_eV_per_atom": -1.139, "structure_is_from": "the Materials Project"}, {"formula": "Li", "share_of_atoms": 0.25}], "energy_above_that_mixture_meV_per_atom": -111}, "structure": {"cell": {"a": 6.332}, "sites": [["Li", "4a", 0, 0, 0], ["Zr", "4c", 0.25, 0.25, 0.25], ["Pt", "4b", 0.5, 0.5, 0.5], ["Al", "4d", 0.75, 0.75, 0.75]], "relaxed_in": "r²SCAN", "before_relaxation": {"source": "a calculated one from the Open Quantum Materials Database", "space_group": "F-43m", "cell": {"a": 6.354}, "sites": [["Li", "4a", 0, 0, 0], ["Zr", "4c", 0.25, 0.25, 0.25], ["Pt", "4b", 0.5, 0.5, 0.5], ["Al", "4d", 0.75, 0.75, 0.75]]}}, "notes_on_the_results": {"notes": ["The formation energy is relative to bcc Li, ω-Zr (lower in r²SCAN than its usual form), fcc Pt and fcc Al.", "The relaxed crystal is itself among the listed phases, one from Alexandria.", "No moments survive from a start with parallel spins.", "The band gap is indirect, from W to X. The least direct gap lies at a point near k = (1, 0.22, 0). Here k is in the reciprocal axes of the conventional cell."]}, "run_times": {"relaxation_and_ground_state": ["The learned potential PET-MAD, first guess at the structure, which DFT may not use (4 atoms): 13 s on 4 vCPUs (Intel Xeon).", "r²SCAN single point, 3 runs (4 atoms): from 2 s (5×5×5 k-mesh) to 7 s (5×5×5 k-mesh, spin-polarised) on 4 vCPUs, summing to 12 s.", "r²SCAN relaxation (4 atoms, 5×5×5 k-mesh, 4 steps): 3 s on 4 vCPUs (AMD EPYC).", "r²SCAN single point with band energies, 2 runs (4 atoms, 5×5×5 k-mesh): 3 s (bands at 52 k-points) and 6 s (bands at 49 k-points) on 4 vCPUs.", "r²SCAN+SOC single point with band energies (4 atoms, 5×5×5 k-mesh, bands at 10 k-points): 3 s on 4 vCPUs (AMD EPYC).", "Together these used 2.7 vCPU-minutes."]}}